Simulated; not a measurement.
{"formula": "La8CoNiRu2", "space_group": "P2/m", "property": "Mössbauer parameters", "of": {"nucleus": "99Ru"}, "method": {"name": "r²SCAN", "program": "dft", "known_error": "In our tests its isomer shifts missed 11 measured ones by 0.06 mm/s on average, of a range of 1.9."}, "notes": ["The parameters are for atoms at rest. Velocities are for the γ ray of 89.4 keV. The coupling is eQVzz, for the excited level's tabulated quadrupole moment Q of +231 mb (Stone, IAEA, INDC(NDS)-0833, 2021).", "The isomer shift is against Ru metal, from the density at the nucleus by a straight line that is fitted to the measured shifts of 11 sites. Four of those are complex ions, which we calculated in salts of our own choice. We haven't compared this nucleus's calculated couplings with measured ones.", "The remaining notes are on the crystal's structure and ground state.", "r²SCAN puts the magnetic metals Cr, Fe and Co too low in energy beside many of their compounds, so one that has been made can seem unstable, most of all where that element is among its competing phases."], "structure": {"cell": {"a": 6.702, "b": 8.438, "c": 6.7, "beta": 92.33}, "sites": [["La", "2m", 0.2864, 0, 0.677], ["La", "2n", 0.2915, 0.5, 0.6729], ["La", "4o", 0.215, 0.2435, 0.1684], ["Co", "1a", 0, 0, 0], ["Ni", "1b", 0, 0.5, 0], ["Ru", "2l", 0.5, 0.2501, 0.5]], "relaxed_in": "r²SCAN", "starting_structure": "a calculated one from the Alexandria database"}, "values": {"sites": {"Ru": {"isomer_shift_mm_per_s": 0.4, "quadrupole_coupling_mm_per_s": 0.24, "Vzz_1e21_V_per_m2": 3.11, "asymmetry": 0.14, "Vzz_axis": "along b"}}}, "ground_state": {"method": "r²SCAN", "program": "dft", "energy_above_hull_meV_per_atom": 60, "magnetic_order": "none"}, "notes_on_the_results": {"notes": ["By Löwdin's projections, Ru's d orbitals hold 7.57 electrons, and dxy + dx²−y² − (dxz + dyz)/2 − dz² is −0.01, with z along the axis of Vzz. These counts move charge from anions to cations, so they compare only between sites with like neighbours, and to about 0.03 electron. A positive imbalance makes Vzz more positive, but uneven p orbitals, which aren't counted, often outweigh it."]}, "run_times": {"this_property": ["r²SCAN single point with electric field gradients, 2 runs (12 atoms): 26 s (240 k-points) and 43 s (490 k-points) on 16 vCPUs (AMD EPYC).", "r²SCAN single point (12 atoms, 240 k-points): 35 s on 16 vCPUs (AMD EPYC).", "Together these used 28 vCPU-minutes."]}}